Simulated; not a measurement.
{"formula": "LaYCr2O8", "space_group": "I-4m2", "property": "orbital make-up of the electronic states", "method": {"name": "r²SCAN+U (U = 1 eV on Cr), with Löwdin's projections of the states", "program": "our DFT code", "known_error": "In our tests on eleven compounds of Cr to Ni, VASP's U, which acts on other orbitals than our DFT code's, gave the d states 1 to 9 points more of the valence edge, in one made the lowest empty state another band's, and moved the d states' centre up by up to 0.4 eV and the anion's p down by up to 0.6 in the five where those were compared, while another choice of orbitals often changes a share by 10 to 60% of itself."}, "notes": ["Our DFT code projects the states on free atoms' orbitals, made orthogonal by Löwdin's method, and our own script averages over energy, so counts and shares are approximate.", "A shell's centre is the mean energy of the middle 80% of its filled states, over all its element's atoms, and its marks are the means around their 10% and 90% points. Its count includes its share of the bonds, so a formally empty shell has one too.", "What a shell has below the lowest energy that is counted, as in the 2s bands of N, O and F, is left out, so its count can be short.", "Energies are from the valence-band top, and states are counted down to −12 eV. A shell may have gaps between its marks, so its centre is a mean and needn't be a level. Weight in a distant band can pull a mark far out, and the centre too.", "The U lowers the filled states of the shell that it acts on and raises the empty ones, so these figures depend on its size.", "The shares of the highest filled and the lowest empty state are means over any states that are degenerate with them. Those within 0.3 eV can differ, since a flatter band nearby can outweigh that state.", "The rest of the states lies in shells that aren't named, such as most elements' outer s, or in no orbital, as between the atoms. Most metals' empty p shells aren't projected on, so their neighbours' counts and shares take in part of that weight.", "The d shells of La and Y are wide enough to take in part of the neighbours' states, so their weight in the filled states can be too high.", "The f shell of La is empty in the free atom, so its count is mixed in from other states, and its weight in the filled states depends much on the projection.", "The remaining notes are on the crystal's structure and ground state.", "r²SCAN+U can choose the wrong magnetic order, or give one to a crystal that really has none."], "caution": "The crystal's structure or ground state is in some doubt; see the notes after the results.", "values": {"filled_shells": {"La 5d": {"electrons_per_atom": 1.1, "centre_eV": -4.61, "lower_mark_eV": -6.1, "upper_mark_eV": -2.7}, "La 4f": {"electrons_per_atom": 0.2, "centre_eV": -3.67, "lower_mark_eV": -5.4, "upper_mark_eV": -2.0}, "Y 4d": {"electrons_per_atom": 1.1, "centre_eV": -4.65, "lower_mark_eV": -5.9, "upper_mark_eV": -2.9}, "Cr 3d": {"electrons_per_atom": 3.9, "centre_eV": -5.04, "lower_mark_eV": -6.1, "upper_mark_eV": -1.5}, "O 2p": {"electrons_per_atom": 4.7, "centre_eV": -4.08, "lower_mark_eV": -5.8, "upper_mark_eV": -2.5}}, "shares_within_0.3_eV_of_the_valence_band_top_percent": {"O 2p": 47, "Cr 3d": 46, "Y 4d": 2, "La 5d": 1, "La 4f": 1, "the rest": 4}, "shares_within_0.3_eV_of_the_conduction_band_bottom_percent": {"Cr 3d": 55, "O 2p": 37, "Y 4d": 2, "La 5d": 1, "La 4f": 1, "the rest": 4}, "shares_of_the_highest_filled_state_percent": {"O 2p": 50, "Cr 3d": 44, "Y 4d": 1, "the rest": 5}, "shares_of_the_lowest_empty_state_percent": {"Cr 3d": 61, "O 2p": 27, "Y 4d": 3, "La 5d": 1, "the rest": 7}, "other_spins_edge_below_the_valence_band_top_eV": 2.18, "other_spins_edge_above_the_conduction_band_bottom_eV": 0.74, "top_and_bottom_have_opposite_spins": false}, "structure": {"cell": {"a": 7.286, "c": 6.361}, "sites": [["La", "2a", 0, 0, 0], ["Y", "2c", 0, 0.5, 0.25], ["Cr", "2b", 0, 0, 0.5], ["Cr", "2d", 0, 0.5, 0.75], ["O", "8i", 0.1857, 0, 0.6629], ["O", "8i", 0.3257, 0, 0.0745]], "relaxed_in": "r²SCAN+U (U = 1 eV on Cr)", "starting_structure": "a calculated one from the Alexandria database"}, "ground_state": {"method": "r²SCAN+U", "program": "our DFT code", "energy_above_hull_meV_per_atom": 24, "magnetic_order": "ferromagnetic"}, "notes_on_the_results": {"notes": ["The remaining notes are on the crystal's structure and ground state.", "The electrons with a U may settle in several states, and this is the lowest that a search found in this cell.", "In our tests on oxides of tetravalent or pentavalent Cr, so narrow a gap in r²SCAN with a U was typically a quarter of HSE06's. So it may be several times too narrow, though the only one that we could set against measurement was too wide."]}, "run_times": {"this_property": ["Our DFT code, r²SCAN+U single point with density of states (12 atoms, 6×6×6 k-mesh, 12×12×12 k-mesh for the density of states, spin-polarised): 48 s on 16 vCPUs (AMD EPYC)."]}}